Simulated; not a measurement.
{"formula": "PtO2", "space_group": "Pnnm", "property": "point defect", "of": {"defect": "interstitial Cu"}, "method": {"name": "r²SCAN supercell at one k-point, searched from several starting structures in PBEsol, relaxed in VASP, given its energies by single points in our DFT code, corrected for its size, and set against HSE06's band edges", "program": "VASP 6.6.1 for the supercells' structures, with our DFT code for their energies, our DFT code for the band edges and the permittivity, and pydefect 0.10.1 for the correction", "known_error": "This sort of defect wasn't checked systematically, but donors' levels deeper than 0.1 eV were 0.4 eV from measured ones on average, and anion vacancies' 0.6 eV; formation energies were 0.5 eV off for Schottky and Frenkel pairs, nearly all in halides, and a like calculation of neutral oxygen vacancies was 0.8 eV off. All those tests but the oxygen vacancies' had VASP's energies for the supercells, and not our DFT code's. The cells weren't relaxed again in our DFT code, which would usually change the energies only slightly. A capture's relaxation and emission peak are more sensitive to that."}, "notes": ["Charges from +3 to −1 were calculated, in a supercell of 78 atoms whose images lie 9.6 Å apart. There, at one mean-value k-point, away from Γ, VASP relaxed 18 defect structures with PBEsol, and then, with r²SCAN, the best at each charge that the defect held. A relaxation stops, often at its first step in the second functional, once it is predicted to gain under 4 meV more in the first or 8 meV in the second, and that gain is counted. One that runs out of steps may have up to 50 meV left. The size correction (after Kumagai and Oba) uses a static permittivity of 14.7 to 15.2 by axis.", "Where Cu has a partly filled d or f shell, its levels are less sure, since r²SCAN misplaces such a shell. This method has missed carriers that trap themselves on low-spin Co in its oxides, so it may miss one on Pt here, and a level near a band edge may in truth be deeper.", "The remaining notes are on the crystal's structure and ground state.", "The measured crystal that matches it was made under high pressure, and may be only metastable at normal pressure."], "caution": "Some of these results are doubtful; see the notes after them.", "values": {"host_band_gap_eV": 2.04, "stable_charges": [2, 1, 0], "transition_levels": [{"charges": "+2/+1", "above_valence_band_eV": 1.1, "below_conduction_band_eV": 0.94}, {"charges": "+1/0", "above_valence_band_eV": 1.88, "below_conduction_band_eV": 0.16, "kind": "probably a shallow donor"}], "formation_energy_with_fermi_level_at_valence_band_top_eV": {"+2": 1.3, "+1": 2.4, "0": 4.28}, "formation_energy_with_fermi_level_in_mid_gap_eV": 3.34, "growth_for_these_energies": {"chemical_potentials_from_elements_at_0_K_eV": {"Cu": -0.89}, "in_equilibrium_with": ["solid Pt₃O₄ from the Materials Project", "solid CuPt₃O₆ from OQMD"]}, "unpaired_electrons": {"+2": 1, "+1": 0, "0": 1}, "capture_of_a_carrier": {"charge_before": 1, "captures": "hole", "zero_phonon_line_eV": 1.1, "relaxation_energy_eV": 0.1, "mean_phonon_energy_meV": 49, "huang_rhys_factor": null, "classical_barrier_to_nonradiative_capture_eV": null, "emission_peak_if_radiative_eV": 1.0, "emission_width_at_300_K_eV": 0.19}}, "structure": {"cell": {"a": 4.53, "b": 4.51, "c": 3.147}, "sites": [["Pt", "2a", 0, 0, 0], ["O", "4g", 0.2621, 0.3578, 0]], "relaxed_in": "r²SCAN", "starting_structure": "a measured one from the Crystallography Open Database"}, "ground_state": {"method": "r²SCAN", "program": "our DFT code", "energy_above_hull_meV_per_atom": 0, "magnetic_order": "none"}, "notes_on_the_results": {"notes": ["Aligned by the mean electrostatic potential, HSE06's valence-band top lies 0.93 eV below r²SCAN's, and its conduction-band bottom 0.34 eV above r²SCAN's, whose gap is 0.78 eV with the supercell's settings. These values leave out spin–orbit coupling, which hardly changes the ground state's gap. Unless it is said below, a deep level stays put while those edges move, so its depth changes by that edge's shift.", "The formation energies and levels are from single points in our DFT code with r²SCAN, at the same k-point, on the structures that VASP relaxed: the perfect cell's and the defect's at charges of +3, +2, +1, 0 and −1. The elements' energies are our DFT code's too, as the chemical potentials are. The structures, the spins, the orbitals that decide which states count and the relaxation that follows a capture are VASP's. So are r²SCAN's own gap and band edges above.", "At a charge of 0 the electron has a wide orbital made of the band's own states, so that electron's energy is counted from the conduction-band bottom, and moves with it from r²SCAN to HSE06.", "At a charge of +1, it has 6 O at 1.93 to 2.13 Å. At a charge of 0, with one unpaired electron and 36% of the atoms' spin on one Cu and four Pt, it has 6 O at 1.94 to 2.14 Å. At a charge of +2, with one unpaired electron and 58% of the atoms' spin on one Cu, it has 6 O at 1.89 to 2.13 Å.", "By these energies the crystal can't form from O₂ at 1000 K and 1 bar (−1.10 eV for O), so the growth that needs the least of that gas is taken, whether or not it is the best. From its element at 0 K, whatever else that would form, it costs 0.89 eV less.", "At a charge of +1 the defect can capture a hole from the valence-band top, which frees 1.10 eV. The atoms then move, by 1.0 amu^½ Å in mass-weighted distance, and give 0.10 eV to phonons, so the emission peaks at 1.00 eV. By the forces that set off that motion, the phonons' mean energy is 49 meV. That makes the band 0.17 eV wide at half its height in the cold, and 0.19 eV at 300 K. The classical barrier to capture and the Huang–Rhys factor are too sensitive to the small forces that were left on the initial structure to be given. Any error in HSE06's gap passes into these energies. Stiff modes rule the phonons' mean energy, so a Huang–Rhys factor made from it would be a lower bound. In our tests in GaN, this method's emission peaks were 0.15 to 0.9 eV too low.", "With the Fermi level at the valence-band top, the formation energy is 2.93 eV at a charge of +3 and 6.39 eV at −1. By these runs those charges are never stable, and in a larger cell the defect may not keep them.", "The level (+1/0) is probably shallow, since nearly all of its depth is the correction for the cell's size. Each charge's spin was chosen in PBEsol, at a k-point that splits degenerate levels, so a higher one may be the true one. Only the nearest neighbours are listed, so longer bonds may be left out.", "The remaining notes are on the crystal's structure and ground state.", "In our tests on compounds of Rh, Ir, Pd, Pt or Au with oxygen or a halogen, so narrow a gap in r²SCAN was typically 45 to 65% narrower than HSE06's, which may itself be too wide."]}, "run_times": {"this_property": ["Our DFT code, r²SCAN single point, 7 runs: from 6 s (6 atoms, 175 k-points) to 1.8 min (79 atoms, 1 k-point, spin-polarised) on 4 vCPUs, summing to 4.7 min.", "Our DFT code, HSE06 single point with band energies (6 atoms, 250 k-points, bands at 10 k-points): 53 s on 16 vCPUs (AMD EPYC).", "Our DFT code, r²SCAN single point with band energies (6 atoms, 441 k-points, bands at 4 k-points): 6 s on 4 vCPUs (AMD EPYC).", "Our DFT code, r²SCAN DFPT Γ-point phonons, permittivity and Born charges with their ground state (6 atoms, 350 k-points, further k-points of its own for the field's response): 16 s on 16 vCPUs (AMD EPYC).", "pydefect, finite-size charge corrections, 22 runs: 2 to 3 s each on 4 vCPUs, summing to 57 s.", "Its runs, timed or not, include those on the perfect crystal, and any on an element, but not those behind its hull of competing phases."]}}